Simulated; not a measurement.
{"formula": "Y2Ir3ZnGa4", "space_group": "P-4m2", "property": "orbital make-up of the electronic states", "method": {"name": "r²SCAN, with Löwdin's projections of the states", "program": "our DFT code", "known_error": "In our tests on 61 crystals, our DFT code and VASP agreed within 0.05 eV on a centre and 1 point on a share nine times in ten, but another choice of orbitals often changes a share by 10 to 60% of itself, and typically moves a centre by 0.1 eV, or by 0.3 for an early metal's d and 0.7 for a metal's p."}, "notes": ["Our DFT code projects the states on free atoms' orbitals, made orthogonal by Löwdin's method, and our own script averages over energy, so counts and shares are approximate.", "A shell's centre is the mean energy of the middle 80% of its filled states, over all its element's atoms, and its marks are the means around their 10% and 90% points. Its count includes its share of the bonds, so a formally empty shell has one too.", "In our tests against measurement (in arXiv:1505.05245 and arXiv:2007.11150), r²SCAN put the d states of Zn and Cd 1.6 to 3.2 eV too high.", "Energies are from the Fermi level, and states are counted down to −12 eV, or −17 for Y 4d, Zn 3d, Ga 4s and Ga 4p. A shell may have gaps between its marks, so its centre is a mean and needn't be a level. Weight in a distant band can pull a mark far out, and the centre too.", "Densities of states are of both spins, and are converged to about 5%, except beside narrow peaks and in dips. Those at the Fermi level are averaged over about 0.1 eV, so beside a steep edge they take in its tail.", "The rest of the states lies in shells that aren't named, such as most elements' outer s, or in no orbital, as between the atoms. Most metals' empty p shells aren't projected on, so their neighbours' counts and shares take in part of that weight.", "The d shell of Y is wide enough to take in part of the neighbours' states, so its weight in the filled states and at the Fermi level can be too high.", "These states are calculated without spin–orbit coupling, which would split Ir 5d."], "structure": {"cell": {"a": 4.013, "c": 11.086}, "sites": [["Y", "2g", 0, 0.5, 0.2565], ["Ir", "1a", 0, 0, 0], ["Ir", "2g", 0, 0.5, 0.6391], ["Zn", "1b", 0.5, 0.5, 0], ["Ga", "1c", 0.5, 0.5, 0.5], ["Ga", "1d", 0, 0, 0.5], ["Ga", "2g", 0, 0.5, 0.8636]], "relaxed_in": "r²SCAN", "starting_structure": "a calculated one from the Alexandria database"}, "values": {"filled_shells": {"Y 4d": {"electrons_per_atom": 1.9, "centre_eV": -2.86, "lower_mark_eV": -7.0, "upper_mark_eV": -0.4}, "Ir 5d": {"electrons_per_atom": 8.2, "centre_eV": -2.75, "lower_mark_eV": -4.7, "upper_mark_eV": -1.2}, "Zn 3d": {"electrons_per_atom": 9.9, "centre_eV": -7.63, "lower_mark_eV": -8.1, "upper_mark_eV": -7.1}, "Ga 4s": {"electrons_per_atom": 1.2, "centre_eV": -7.26, "lower_mark_eV": -9.6, "upper_mark_eV": -2.8}, "Ga 4p": {"electrons_per_atom": 2.3, "centre_eV": -3.59, "lower_mark_eV": -7.4, "upper_mark_eV": -0.6}}, "states_at_the_fermi_level_per_eV_per_atom": 0.48, "mean_states_per_eV_per_atom_in_ranges_from_the_fermi_level": {"−1.5 to 0 eV": 0.46, "−0.3 to 0 eV": 0.51, "0 to 0.3 eV": 0.53, "0 to 1.5 eV": 0.49}, "shares_at_the_fermi_level_percent": {"Ga 4p": 32, "Ir 5d": 32, "Y 4d": 24, "Ga 4s": 3, "the rest": 9}, "states_at_the_fermi_level_per_eV_per_atom_of_its_element": {"Y 4d": 0.57, "Ir 5d": 0.51, "Zn 3d": 0.02, "Ga 4s": 0.041, "Ga 4p": 0.38}}, "ground_state": {"method": "r²SCAN", "program": "our DFT code", "energy_above_hull_meV_per_atom": 80, "magnetic_order": "none"}, "notes_on_the_results": {"notes": ["Within 1.5 eV of the Fermi level the density of states, per eV and atom and averaged over about 0.1 eV, is highest (0.57) at +0.25 eV. Within 1.5 eV of the Fermi level it is lowest (0.29) at the upper end of that range."]}, "run_times": {"this_property": ["Our DFT code, r²SCAN single point with density of states (10 atoms, 324 k-points, 1,536-point k-mesh for the density of states): 33 s on 16 vCPUs (AMD EPYC)."]}}